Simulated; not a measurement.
{"material": "amorphous Ga₀.₈B₀.₂O₀.₉₁N₀.₃₉ on GaN", "family": "amorphous insulators on GaN and silicon carbide", "design": {"channel": "GaN", "host": "Ga", "guest": "B", "share": 0.2, "nitrogen": 0.3}, "what": "one periodic stack of amorphous Ga₀.₈B₀.₂O₀.₉₁N₀.₃₉ and GaN(0001), with two interfaces", "formula": "Ga168B12H18N146O60", "method": "Quenched from the melt with the learned potential PET-MAD, and partly relaxed in r²SCAN with the channel's inner planes held. The barriers use this stack's line-up, HSE06 edges for the channel, and dielectric-dependent PBE0 edges for the vibrating glass. The channel is two mirrored halves, whose backs are capped with hydrogen and face each other across a gap.", "check_against_measurements": {"summary": "Barriers for holes were compared with 18 photoemission values from three groups, mostly of simple oxides on GaN. A change of insulator within one group's values was 0.63 eV off, against 1.03 eV for predicting no change, but among the metal oxides alone it was hardly better than predicting no change. Barriers for electrons failed the same check (1.6 eV off, no better than no change), and oxynitrides, the interface's own dipole and the other properties are unchecked.", "properties": {"barrier for holes": {"bar": "missed, with an error in a change of 0.63 eV, where 0.5 was allowed and predicting no change gives 1.03", "least_change_taken_as_resolved": "0.65 eV"}}, "failed": {"barrier for electrons": "an error in a change of 1.63 eV, against a bar of 0.50 and 1.60 for predicting no change"}}, "known_limit": "Against 12 measured cases on GaN and SiC, ten of this method's conduction edges were within about 0.8 eV, as often high as low. MgO's was about 3 eV too low, and that of an oxide of Al and Ti 1.5 eV too high. So a change in the barrier for electrons between insulators was no better than predicting none.", "caveats": ["By our own rule, a cell is partly crystallised if its cations' strongest Bragg peak is over half a perfect crystal's. Glassy ones have 0.15 to 0.4 of it, and some lie between.", "The hybrid's gaps of these glasses can miss those of real films by about 2 eV either way. Silica's is 9.9 eV against a measured 8.9 (Afanas'ev and Stesmans, 2000), and MgO's barriers on GaN are 2.3 eV for holes and 0.1 for electrons, against a measured 1.2 and 2.8 (Supardan and colleagues, 2019)."], "against_photoemission": "This very pair wasn't compared. In the check's Ga₂O₃ on GaN, the insulator's conduction edge over the channel's valence edge is 0.38 eV below one group's measured value, and the barrier for holes is within 0.1 eV of one group's measured value. Nitrogen moves the valence edge, and this design may miss by another amount.", "quench_ps": 13.8, "partly_crystallised": false, "strongest_bragg_peak_of_the_cations": 0.219, "barriers_ev": {"electrons": 0.227, "holes": 0.586}, "r2scan_gap_at_one_k_point_ev": 1.276, "largest_force_left_ev_angstrom": 0.128, "structure_from_learned_potential": {"lattice_angstrom": [[9.567, 5.524, 0.0], [-9.567, 5.524, 0.0], [0.0, 0.0, 46.805]], "sites_fractional": [["Ga", 0.0035, 0.4968, 0.5965], ["Ga", 0.1722, 0.8347, 0.5992], ["Ga", 0.0032, 0.9997, 0.5978], ["Ga", 0.166, 0.3317, 0.5975], ["Ga", 0.3386, 0.6616, 0.5999], ["Ga", 0.3358, 0.1679, 0.6023], ["Ga", 0.5007, 0.4992, 0.599], ["Ga", 0.6752, 0.8389, 0.5986], ["Ga", 0.5016, 0.002, 0.5997], ["Ga", 0.6703, 0.3304, 0.6013], ["Ga", 0.8372, 0.6607, 0.599], ["Ga", 0.8422, 0.173, 0.5982], ["N", 0.1728, 0.6671, 0.5861], ["N", 0.3361, 0.0034, 0.5861], ["N", 0.1727, 0.1679, 0.5856], ["N", 0.3348, 0.4976, 0.5852], ["N", 0.5018, 0.8327, 0.5863], ["N", 0.5039, 0.3325, 0.587], ["N", 0.6709, 0.6667, 0.5869], ["N", 0.8383, 0.004, 0.5845], ["N", 0.6695, 0.1657, 0.5858], ["N", 0.8342, 0.4945, 0.5855], ["N", 0.0021, 0.8292, 0.5853], ["N", 0.0045, 0.3341, 0.5829], ["Ga", 0.168, 0.6673, 0.544], ["Ga", 0.3338, 0.0012, 0.5443], ["Ga", 0.1682, 0.1668, 0.544], ["Ga", 0.3334, 0.4999, 0.5436], ["Ga", 0.5, 0.8335, 0.5443], ["Ga", 0.5002, 0.3323, 0.5448], ["Ga", 0.6673, 0.6668, 0.5443], ["Ga", 0.834, 0.0008, 0.5434], ["Ga", 0.667, 0.1668, 0.5442], ["Ga", 0.8326, 0.4987, 0.5437], ["Ga", 0.0004, 0.8327, 0.5438], ["Ga", 0.0002, 0.3329, 0.5425], ["N", 0.0, 0.5, 0.5303], ["N", 0.1667, 0.8333, 0.5303], ["N", 0.0, 0.0, 0.5303], ["N", 0.1667, 0.3333, 0.5303], ["N", 0.3333, 0.6667, 0.5303], ["N", 0.3333, 0.1667, 0.5303], ["N", 0.5, 0.5, 0.5303], ["N", 0.6667, 0.8333, 0.5303], ["N", 0.5, 0.0, 0.5303], ["N", 0.6667, 0.3333, 0.5303], ["N", 0.8333, 0.6667, 0.5303], ["N", 0.8333, 0.1667, 0.5303], ["Ga", 0.0, 0.5, 0.4885], ["Ga", 0.1667, 0.8333, 0.4885], ["Ga", 0.0, 0.0, 0.4885], ["Ga", 0.1667, 0.3333, 0.4885], ["Ga", 0.3333, 0.6667, 0.4885], ["Ga", 0.3333, 0.1667, 0.4885], ["Ga", 0.5, 0.5, 0.4885], ["Ga", 0.6667, 0.8333, 0.4885], ["Ga", 0.5, 0.0, 0.4885], ["Ga", 0.6667, 0.3333, 0.4885], ["Ga", 0.8333, 0.6667, 0.4885], ["Ga", 0.8333, 0.1667, 0.4885], ["N", 0.1667, 0.6667, 0.4748], ["N", 0.3333, 1.0, 0.4748], ["N", 0.1667, 0.1667, 0.4748], ["N", 0.3333, 0.5, 0.4748], ["N", 0.5, 0.8333, 0.4748], ["N", 0.5, 0.3333, 0.4748], ["N", 0.6667, 0.6667, 0.4748], ["N", 0.8333, 1.0, 0.4748], ["N", 0.6667, 0.1667, 0.4748], ["N", 0.8333, 0.5, 0.4748], ["N", 0.0, 0.8333, 0.4748], ["N", 1.0, 0.3333, 0.4748], ["Ga", 0.1667, 0.6667, 0.433], ["Ga", 0.3333, 1.0, 0.433], ["Ga", 0.1667, 0.1667, 0.433], ["Ga", 0.3333, 0.5, 0.433], ["Ga", 0.5, 0.8333, 0.433], ["Ga", 0.5, 0.3333, 0.433], ["Ga", 0.6667, 0.6667, 0.433], ["Ga", 0.8333, 1.0, 0.433], ["Ga", 0.6667, 0.1667, 0.433], ["Ga", 0.8333, 0.5, 0.433], ["Ga", 0.0, 0.8333, 0.433], ["Ga", 1.0, 0.3333, 0.433], ["N", 0.0, 0.5, 0.4193], ["N", 0.1667, 0.8333, 0.4193], ["N", 0.0, 0.0, 0.4193], ["N", 0.1667, 0.3333, 0.4193], ["N", 0.3333, 0.6667, 0.4193], ["N", 0.3333, 0.1667, 0.4193], ["N", 0.5, 0.5, 0.4193], ["N", 0.6667, 0.8333, 0.4193], ["N", 0.5, 0.0, 0.4193], ["N", 0.6667, 0.3333, 0.4193], ["N", 0.8333, 0.6667, 0.4193], ["N", 0.8333, 0.1667, 0.4193], ["Ga", 0.0, 0.5, 0.3775], ["Ga", 0.1667, 0.8333, 0.3775], ["Ga", 0.0, 0.0, 0.3775], ["Ga", 0.1667, 0.3333, 0.3775], ["Ga", 0.3333, 0.6667, 0.3775], ["Ga", 0.3333, 0.1667, 0.3775], ["Ga", 0.5, 0.5, 0.3775], ["Ga", 0.6667, 0.8333, 0.3775], ["Ga", 0.5, 0.0, 0.3775], ["Ga", 0.6667, 0.3333, 0.3775], ["Ga", 0.8333, 0.6667, 0.3775], ["Ga", 0.8333, 0.1667, 0.3775], ["N", 0.1667, 0.6667, 0.3638], ["N", 0.3333, 1.0, 0.3638], ["N", 0.1667, 0.1667, 0.3638], ["N", 0.3333, 0.5, 0.3638], ["N", 0.5, 0.8333, 0.3638], ["N", 0.5, 0.3333, 0.3638], ["N", 0.6667, 0.6667, 0.3638], ["N", 0.8333, 1.0, 0.3638], ["N", 0.6667, 0.1667, 0.3638], ["N", 0.8333, 0.5, 0.3638], ["N", 0.0, 0.8333, 0.3638], ["N", 1.0, 0.3333, 0.3638], ["H", 0.3333, 1.0, 0.342], ["H", 0.1667, 0.1667, 0.342], ["H", 0.3333, 0.5, 0.342], ["H", 0.5, 0.8333, 0.342], ["H", 0.6667, 0.6667, 0.342], ["H", 0.6667, 0.1667, 0.342], ["H", 0.8333, 0.5, 0.342], ["H", 0.0, 0.8333, 0.342], ["H", 1.0, 0.3333, 0.342], ["Ga", 0.9951, 0.4983, 0.0036], ["Ga", 0.1648, 0.8339, 0.0012], ["Ga", 0.9949, 0.9992, 0.0012], ["Ga", 0.1621, 0.3318, 0.9939], ["Ga", 0.3228, 0.6627, 0.0005], ["Ga", 0.3305, 0.1672, 0.0016], ["Ga", 0.4979, 0.499, 0.9997], ["Ga", 0.6567, 0.8319, 0.9988], ["Ga", 0.5009, 0.9975, 0.0012], ["Ga", 0.6643, 0.3336, 0.9999], ["Ga", 0.8299, 0.6655, 0.9994], ["Ga", 0.8317, 0.1636, 0.0014], ["N", 0.1618, 0.6684, 0.0155], ["N", 0.3337, 0.0003, 0.0139], ["N", 0.1626, 0.1685, 0.0129], ["N", 0.327, 0.4954, 0.0117], ["N", 0.4903, 0.8273, 0.0147], ["N", 0.4992, 0.3329, 0.0143], ["N", 0.663, 0.6678, 0.0127], ["N", 0.8257, 0.9944, 0.0141], ["N", 0.666, 0.1681, 0.0138], ["N", 0.8272, 0.4987, 0.0143], ["N", 0.9972, 0.833, 0.0139], ["N", 0.0003, 0.3299, 0.0133], ["Ga", 0.167, 0.6677, 0.0563], ["Ga", 0.3336, 0.0, 0.0556], ["Ga", 0.1661, 0.168, 0.0548], ["Ga", 0.3316, 0.4983, 0.0542], ["Ga", 0.4989, 0.8322, 0.0557], ["Ga", 0.5005, 0.3336, 0.0556], ["Ga", 0.6662, 0.6671, 0.0547], ["Ga", 0.8318, 0.9986, 0.0556], ["Ga", 0.6668, 0.1673, 0.0555], ["Ga", 0.832, 0.5, 0.0557], ["Ga", 0.9996, 0.833, 0.0555], ["Ga", 0.0015, 0.3323, 0.0551], ["N", 0.0, 0.5, 0.0692], ["N", 0.1667, 0.8333, 0.0692], ["N", 0.0, 0.0, 0.0692], ["N", 0.1667, 0.3333, 0.0692], ["N", 0.3333, 0.6667, 0.0692], ["N", 0.3333, 0.1667, 0.0692], ["N", 0.5, 0.5, 0.0692], ["N", 0.6667, 0.8333, 0.0692], ["N", 0.5, 0.0, 0.0692], ["N", 0.6667, 0.3333, 0.0692], ["N", 0.8333, 0.6667, 0.0692], ["N", 0.8333, 0.1667, 0.0692], ["Ga", 0.0, 0.5, 0.111], ["Ga", 0.1667, 0.8333, 0.111], ["Ga", 0.0, 0.0, 0.111], ["Ga", 0.1667, 0.3333, 0.111], ["Ga", 0.3333, 0.6667, 0.111], ["Ga", 0.3333, 0.1667, 0.111], ["Ga", 0.5, 0.5, 0.111], ["Ga", 0.6667, 0.8333, 0.111], ["Ga", 0.5, 0.0, 0.111], ["Ga", 0.6667, 0.3333, 0.111], ["Ga", 0.8333, 0.6667, 0.111], ["Ga", 0.8333, 0.1667, 0.111], ["N", 0.1667, 0.6667, 0.1247], ["N", 0.3333, 1.0, 0.1247], ["N", 0.1667, 0.1667, 0.1247], ["N", 0.3333, 0.5, 0.1247], ["N", 0.5, 0.8333, 0.1247], ["N", 0.5, 0.3333, 0.1247], ["N", 0.6667, 0.6667, 0.1247], ["N", 0.8333, 1.0, 0.1247], ["N", 0.6667, 0.1667, 0.1247], ["N", 0.8333, 0.5, 0.1247], ["N", 0.0, 0.8333, 0.1247], ["N", 1.0, 0.3333, 0.1247], ["Ga", 0.1667, 0.6667, 0.1665], ["Ga", 0.3333, 1.0, 0.1665], ["Ga", 0.1667, 0.1667, 0.1665], ["Ga", 0.3333, 0.5, 0.1665], ["Ga", 0.5, 0.8333, 0.1665], ["Ga", 0.5, 0.3333, 0.1665], ["Ga", 0.6667, 0.6667, 0.1665], ["Ga", 0.8333, 1.0, 0.1665], ["Ga", 0.6667, 0.1667, 0.1665], ["Ga", 0.8333, 0.5, 0.1665], ["Ga", 0.0, 0.8333, 0.1665], ["Ga", 1.0, 0.3333, 0.1665], ["N", 0.0, 0.5, 0.1801], ["N", 0.1667, 0.8333, 0.1801], ["N", 0.0, 0.0, 0.1801], ["N", 0.1667, 0.3333, 0.1801], ["N", 0.3333, 0.6667, 0.1801], ["N", 0.3333, 0.1667, 0.1801], ["N", 0.5, 0.5, 0.1801], ["N", 0.6667, 0.8333, 0.1801], ["N", 0.5, 0.0, 0.1801], ["N", 0.6667, 0.3333, 0.1801], ["N", 0.8333, 0.6667, 0.1801], ["N", 0.8333, 0.1667, 0.1801], ["Ga", 0.0, 0.5, 0.222], ["Ga", 0.1667, 0.8333, 0.222], ["Ga", 0.0, 0.0, 0.222], ["Ga", 0.1667, 0.3333, 0.222], ["Ga", 0.3333, 0.6667, 0.222], ["Ga", 0.3333, 0.1667, 0.222], ["Ga", 0.5, 0.5, 0.222], ["Ga", 0.6667, 0.8333, 0.222], ["Ga", 0.5, 0.0, 0.222], ["Ga", 0.6667, 0.3333, 0.222], ["Ga", 0.8333, 0.6667, 0.222], ["Ga", 0.8333, 0.1667, 0.222], ["N", 0.1667, 0.6667, 0.2356], ["N", 0.3333, 1.0, 0.2356], ["N", 0.1667, 0.1667, 0.2356], ["N", 0.3333, 0.5, 0.2356], ["N", 0.5, 0.8333, 0.2356], ["N", 0.5, 0.3333, 0.2356], ["N", 0.6667, 0.6667, 0.2356], ["N", 0.8333, 1.0, 0.2356], ["N", 0.6667, 0.1667, 0.2356], ["N", 0.8333, 0.5, 0.2356], ["N", 0.0, 0.8333, 0.2356], ["N", 1.0, 0.3333, 0.2356], ["H", 0.3333, 1.0, 0.2574], ["H", 0.1667, 0.1667, 0.2574], ["H", 0.3333, 0.5, 0.2574], ["H", 0.5, 0.8333, 0.2574], ["H", 0.6667, 0.6667, 0.2574], ["H", 0.6667, 0.1667, 0.2574], ["H", 0.8333, 0.5, 0.2574], ["H", 0.0, 0.8333, 0.2574], ["H", 1.0, 0.3333, 0.2574], ["O", 0.9651, 0.0842, 0.8256], ["O", 0.9656, 0.8178, 0.6892], ["O", 0.7412, 0.581, 0.8041], ["O", 0.5034, 0.8224, 0.6908], ["O", 0.0423, 0.3784, 0.6783], ["N", 0.8711, 0.2091, 0.6389], ["Ga", 0.9156, 0.4544, 0.78], ["B", 0.8376, 0.3866, 0.7241], ["Ga", 0.0429, 0.0435, 0.7625], ["O", 0.7095, 0.5574, 0.9029], ["O", 0.7068, 0.0555, 0.7863], ["O", 0.4274, 0.8413, 0.7926], ["N", 0.3489, 0.6611, 0.6426], ["Ga", 0.0621, 0.5888, 0.8657], ["N", 0.7217, 0.0707, 0.8515], ["Ga", 0.3484, 0.0132, 0.9479], ["O", 0.135, 0.322, 0.6374], ["Ga", 0.5376, 0.4488, 0.8809], ["O", 0.9827, 0.0644, 0.9044], ["B", 0.1322, 0.5737, 0.9526], ["O", 0.8189, 0.2534, 0.7258], ["N", 0.9272, 0.6313, 0.8553], ["B", 0.3771, 0.3888, 0.7097], ["O", 0.6836, 0.8725, 0.6376], ["O", 0.9757, 0.9871, 0.9615], ["Ga", 0.4261, 0.9062, 0.7217], ["N", 0.4971, 0.5518, 0.8551], ["O", 0.8418, 0.6721, 0.9604], ["Ga", 0.7914, 0.4901, 0.8336], ["O", 0.2677, 0.644, 0.9621], ["Ga", 0.3305, 0.1034, 0.731], ["O", 0.9145, 0.2485, 0.9151], ["N", 0.6468, 0.4834, 0.6853], ["O", 0.3295, 0.7271, 0.7395], ["Ga", 0.1134, 0.8187, 0.7852], ["N", 0.701, 0.7985, 0.814], ["B", 0.0165, 0.3461, 0.648], ["O", 0.6099, 0.7416, 0.7623], ["B", 0.0496, 0.4909, 0.6969], ["O", 0.7823, 0.663, 0.7403], ["Ga", 0.7932, 0.4928, 0.6648], ["N", 0.3072, 0.9622, 0.7002], ["Ga", 0.1491, 0.1827, 0.822], ["Ga", 0.4829, 0.2762, 0.8208], ["Ga", 0.1945, 0.905, 0.8917], ["O", 0.1803, 0.192, 0.7825], ["Ga", 0.7619, 0.0921, 0.7486], ["O", 0.4783, 0.4834, 0.6385], ["O", 0.1043, 0.9996, 0.7281], ["Ga", 0.325, 0.7908, 0.8287], ["Ga", 0.9992, 0.2465, 0.7125], ["Ga", 0.5102, 0.3488, 0.6583], ["N", 0.5038, 0.0074, 0.6417], ["Ga", 0.3378, 0.3545, 0.7685], ["N", 0.0006, 0.9939, 0.6377], ["N", 0.0118, 0.1248, 0.6848], ["N", 0.255, 0.9072, 0.8164], ["Ga", 0.8667, 0.6945, 0.8854], ["O", 0.7302, 0.8345, 0.7012], ["Ga", 0.6187, 0.4446, 0.9367], ["B", 0.6476, 0.9113, 0.7006], ["Ga", 0.7145, 0.1735, 0.8159], ["O", 0.0091, 0.5041, 0.9653], ["N", 0.3647, 0.0237, 0.9088], ["B", 0.4955, 0.0796, 0.895], ["O", 0.2775, 0.516, 0.8931], ["O", 0.1514, 0.9592, 0.8583], ["B", 0.5672, 0.9861, 0.8564], ["O", 0.0507, 0.3963, 0.7833], ["Ga", 0.6608, 0.6325, 0.7059], ["Ga", 0.8223, 0.2197, 0.8806], ["Ga", 0.1775, 0.662, 0.6519], ["N", 0.8452, 0.3674, 0.8156], ["Ga", 0.3843, 0.533, 0.666], ["B", 0.5254, 0.875, 0.9478], ["Ga", 0.7752, 0.7373, 0.7797], ["O", 0.3228, 0.5144, 0.7654], ["N", 0.6699, 0.3238, 0.6431], ["N", 0.1563, 0.3068, 0.9504], ["B", 0.9531, 0.9392, 0.8955], ["O", 0.218, 0.749, 0.8812], ["O", 0.2956, 0.1447, 0.8294], ["Ga", 0.9337, 0.9623, 0.708], ["Ga", 0.003, 0.8324, 0.6506], ["Ga", 0.1771, 0.5562, 0.7591], ["Ga", 0.3163, 0.5123, 0.8546], ["Ga", 0.4111, 0.0026, 0.7832], ["Ga", 0.3081, 0.6892, 0.9086], ["O", 0.4959, 0.0522, 0.8658], ["Ga", 0.9771, 0.1411, 0.9407], ["O", 0.6727, 0.3286, 0.9587], ["O", 0.8524, 0.8649, 0.8739], ["N", 0.9241, 0.0843, 0.7406], ["O", 0.0324, 0.4813, 0.6358], ["O", 0.8197, 0.1426, 0.9619], ["Ga", 0.115, 0.841, 0.7116], ["O", 0.722, 0.0364, 0.682], ["Ga", 0.5919, 0.5935, 0.8215], ["N", 0.9946, 0.3896, 0.8677], ["O", 0.495, 0.4687, 0.9611], ["O", 0.8715, 0.6494, 0.6386], ["N", 0.3336, 0.1704, 0.6452], ["Ga", 0.5983, 0.855, 0.7915], ["O", 0.5405, 0.1586, 0.8056], ["O", 0.123, 0.5721, 0.9225], ["B", 0.8767, 0.6128, 0.7401], ["O", 0.892, 0.4554, 0.6972], ["O", 0.311, 0.3458, 0.6828], ["Ga", 0.5114, 0.843, 0.6517], ["N", 0.1756, 0.8305, 0.6408], ["O", 0.4938, 0.8518, 0.8478], ["O", 0.0868, 0.4489, 0.7244], ["N", 0.8272, 0.465, 0.7469], ["Ga", 0.8094, 0.9434, 0.8417], ["O", 0.6191, 0.948, 0.7288], ["O", 0.4623, 0.4047, 0.7991], ["O", 0.2471, 0.9644, 0.763], ["O", 0.4841, 0.0728, 0.7455], ["Ga", 0.4476, 0.6523, 0.7399], ["O", 0.6105, 0.375, 0.8492], ["Ga", 0.1612, 0.1751, 0.6583], ["Ga", 0.6873, 0.1613, 0.6538], ["O", 0.4714, 0.8257, 0.9209], ["O", 0.1692, 0.8626, 0.9609], ["Ga", 0.991, 0.834, 0.9479], ["O", 0.636, 0.1577, 0.906], ["N", 0.4583, 0.3367, 0.912], ["N", 0.4538, 0.549, 0.708], ["O", 0.0865, 0.6387, 0.7839], ["O", 0.9708, 0.8672, 0.7819], ["Ga", 0.0893, 0.3973, 0.9064], ["Ga", 0.3344, 0.9997, 0.6584], ["B", 0.2358, 0.998, 0.8358], ["N", 0.0083, 0.8487, 0.9075], ["N", 0.3658, 0.2953, 0.7322], ["N", 0.5098, 0.9966, 0.9599], ["O", 0.1912, 0.3568, 0.8332], ["Ga", 0.8627, 0.0393, 0.6552], ["O", 0.3343, 0.1629, 0.9621], ["O", 0.6029, 0.8289, 0.9611], ["Ga", 0.6792, 0.169, 0.9457], ["Ga", 0.33, 0.3137, 0.9406], ["Ga", 0.0433, 0.394, 0.8252], ["O", 0.0157, 0.7005, 0.7368], ["O", 0.2152, 0.5997, 0.8368], ["O", 0.1309, 0.6318, 0.6892]]}, "structure_after_r2scan": {"lattice_angstrom": [[9.567, 5.524, 0.0], [-9.567, 5.524, 0.0], [0.0, 0.0, 46.805]], "sites_fractional": [["Ga", 0.0045, 0.4977, 0.5966], ["Ga", 0.1728, 0.8356, 0.5994], ["Ga", 0.0036, 0.0001, 0.598], ["Ga", 0.1669, 0.3325, 0.5977], ["Ga", 0.3393, 0.6624, 0.6002], ["Ga", 0.3366, 0.169, 0.6026], ["Ga", 0.5016, 0.5004, 0.5993], ["Ga", 0.6755, 0.8398, 0.5988], ["Ga", 0.5021, 0.0028, 0.6], ["Ga", 0.6712, 0.3312, 0.6016], ["Ga", 0.8381, 0.6615, 0.5992], ["Ga", 0.8432, 0.1738, 0.5984], ["N", 0.1737, 0.6682, 0.586], ["N", 0.3369, 0.0045, 0.5862], ["N", 0.1733, 0.1686, 0.5858], ["N", 0.3357, 0.4984, 0.5853], ["N", 0.5023, 0.8335, 0.5863], ["N", 0.5047, 0.3335, 0.5872], ["N", 0.6719, 0.6679, 0.587], ["N", 0.839, 0.0047, 0.5846], ["N", 0.6703, 0.1666, 0.586], ["N", 0.8352, 0.4953, 0.5856], ["N", 0.0029, 0.83, 0.5853], ["N", 0.0055, 0.3349, 0.583], ["Ga", 0.1683, 0.6675, 0.5441], ["Ga", 0.334, 0.0014, 0.5444], ["Ga", 0.1684, 0.1671, 0.5441], ["Ga", 0.3334, 0.5, 0.5437], ["Ga", 0.5, 0.8336, 0.5444], ["Ga", 0.5002, 0.3324, 0.5449], ["Ga", 0.6675, 0.6669, 0.5444], ["Ga", 0.8341, 0.001, 0.5435], ["Ga", 0.667, 0.1668, 0.5443], ["Ga", 0.8326, 0.4987, 0.5439], ["Ga", 0.0004, 0.8327, 0.5439], ["Ga", 0.0004, 0.3329, 0.5425], ["N", 0.0, 0.5, 0.5303], ["N", 0.1667, 0.8333, 0.5303], ["N", 0.0, 0.0, 0.5303], ["N", 0.1667, 0.3333, 0.5303], ["N", 0.3333, 0.6667, 0.5303], ["N", 0.3333, 0.1667, 0.5303], ["N", 0.5, 0.5, 0.5303], ["N", 0.6667, 0.8333, 0.5303], ["N", 0.5, 0.0, 0.5303], ["N", 0.6667, 0.3333, 0.5303], ["N", 0.8333, 0.6667, 0.5303], ["N", 0.8333, 0.1667, 0.5303], ["Ga", 0.0, 0.5, 0.4885], ["Ga", 0.1667, 0.8333, 0.4885], ["Ga", 0.0, 0.0, 0.4885], ["Ga", 0.1667, 0.3333, 0.4885], ["Ga", 0.3333, 0.6667, 0.4885], ["Ga", 0.3333, 0.1667, 0.4885], ["Ga", 0.5, 0.5, 0.4885], ["Ga", 0.6667, 0.8333, 0.4885], ["Ga", 0.5, 0.0, 0.4885], ["Ga", 0.6667, 0.3333, 0.4885], ["Ga", 0.8333, 0.6667, 0.4885], ["Ga", 0.8333, 0.1667, 0.4885], ["N", 0.1667, 0.6667, 0.4748], ["N", 0.3333, 1.0, 0.4748], ["N", 0.1667, 0.1667, 0.4748], ["N", 0.3333, 0.5, 0.4748], ["N", 0.5, 0.8333, 0.4748], ["N", 0.5, 0.3333, 0.4748], ["N", 0.6667, 0.6667, 0.4748], ["N", 0.8333, 1.0, 0.4748], ["N", 0.6667, 0.1667, 0.4748], ["N", 0.8333, 0.5, 0.4748], ["N", 0.0, 0.8333, 0.4748], ["N", 1.0, 0.3333, 0.4748], ["Ga", 0.1667, 0.6667, 0.433], ["Ga", 0.3333, 1.0, 0.433], ["Ga", 0.1667, 0.1667, 0.433], ["Ga", 0.3333, 0.5, 0.433], ["Ga", 0.5, 0.8333, 0.433], ["Ga", 0.5, 0.3333, 0.433], ["Ga", 0.6667, 0.6667, 0.433], ["Ga", 0.8333, 1.0, 0.433], ["Ga", 0.6667, 0.1667, 0.433], ["Ga", 0.8333, 0.5, 0.433], ["Ga", 0.0, 0.8333, 0.433], ["Ga", 1.0, 0.3333, 0.433], ["N", 0.0, 0.5, 0.4193], ["N", 0.1667, 0.8333, 0.4193], ["N", 0.0, 0.0, 0.4193], ["N", 0.1667, 0.3333, 0.4193], ["N", 0.3333, 0.6667, 0.4193], ["N", 0.3333, 0.1667, 0.4193], ["N", 0.5, 0.5, 0.4193], ["N", 0.6667, 0.8333, 0.4193], ["N", 0.5, 0.0, 0.4193], ["N", 0.6667, 0.3333, 0.4193], ["N", 0.8333, 0.6667, 0.4193], ["N", 0.8333, 0.1667, 0.4193], ["Ga", 0.0, 0.5, 0.3775], ["Ga", 0.1667, 0.8333, 0.3775], ["Ga", 0.0, 0.0, 0.3775], ["Ga", 0.1667, 0.3333, 0.3775], ["Ga", 0.3333, 0.6667, 0.3775], ["Ga", 0.3333, 0.1667, 0.3775], ["Ga", 0.5, 0.5, 0.3775], ["Ga", 0.6667, 0.8333, 0.3775], ["Ga", 0.5, 0.0, 0.3775], ["Ga", 0.6667, 0.3333, 0.3775], ["Ga", 0.8333, 0.6667, 0.3775], ["Ga", 0.8333, 0.1667, 0.3775], ["N", 0.1667, 0.6667, 0.3638], ["N", 0.3333, 1.0, 0.3638], ["N", 0.1667, 0.1667, 0.3638], ["N", 0.3333, 0.5, 0.3638], ["N", 0.5, 0.8333, 0.3638], ["N", 0.5, 0.3333, 0.3638], ["N", 0.6667, 0.6667, 0.3638], ["N", 0.8333, 1.0, 0.3638], ["N", 0.6667, 0.1667, 0.3638], ["N", 0.8333, 0.5, 0.3638], ["N", 0.0, 0.8333, 0.3638], ["N", 1.0, 0.3333, 0.3638], ["H", 0.3333, 1.0, 0.342], ["H", 0.1667, 0.1667, 0.342], ["H", 0.3333, 0.5, 0.342], ["H", 0.5, 0.8333, 0.342], ["H", 0.6667, 0.6667, 0.342], ["H", 0.6667, 0.1667, 0.342], ["H", 0.8333, 0.5, 0.342], ["H", 0.0, 0.8333, 0.342], ["H", 1.0, 0.3333, 0.342], ["Ga", 0.9951, 0.4989, 0.0034], ["Ga", 0.1645, 0.8347, 0.0011], ["Ga", 0.9944, 0.9999, 0.0011], ["Ga", 0.1624, 0.3316, 0.9944], ["Ga", 0.3224, 0.6629, 0.0006], ["Ga", 0.3305, 0.168, 0.0017], ["Ga", 0.4981, 0.5001, 0.9999], ["Ga", 0.6564, 0.833, 0.9986], ["Ga", 0.5003, 0.9979, 0.0012], ["Ga", 0.6638, 0.3347, 0.9998], ["Ga", 0.8301, 0.6667, 0.9994], ["Ga", 0.8312, 0.1647, 0.0013], ["N", 0.1614, 0.6691, 0.0155], ["N", 0.3334, 0.0009, 0.014], ["N", 0.1624, 0.1681, 0.0132], ["N", 0.3274, 0.4965, 0.012], ["N", 0.4903, 0.828, 0.0146], ["N", 0.4992, 0.3338, 0.0144], ["N", 0.6635, 0.6694, 0.0126], ["N", 0.8253, 0.9955, 0.014], ["N", 0.6656, 0.1687, 0.0137], ["N", 0.8273, 0.4995, 0.0141], ["N", 0.9973, 0.834, 0.0139], ["N", 1.0, 0.3306, 0.0134], ["Ga", 0.1668, 0.6678, 0.0563], ["Ga", 0.3335, 0.0, 0.0556], ["Ga", 0.1659, 0.1679, 0.0549], ["Ga", 0.3316, 0.4985, 0.0544], ["Ga", 0.4988, 0.8323, 0.0557], ["Ga", 0.5005, 0.3337, 0.0556], ["Ga", 0.6663, 0.6674, 0.0547], ["Ga", 0.8318, 0.9987, 0.0555], ["Ga", 0.6668, 0.1675, 0.0555], ["Ga", 0.8319, 0.5001, 0.0556], ["Ga", 0.9996, 0.8332, 0.0554], ["Ga", 0.0014, 0.3323, 0.0551], ["N", 0.0, 0.5, 0.0692], ["N", 0.1667, 0.8333, 0.0692], ["N", 0.0, 0.0, 0.0692], ["N", 0.1667, 0.3333, 0.0692], ["N", 0.3333, 0.6667, 0.0692], ["N", 0.3333, 0.1667, 0.0692], ["N", 0.5, 0.5, 0.0692], ["N", 0.6667, 0.8333, 0.0692], ["N", 0.5, 0.0, 0.0692], ["N", 0.6667, 0.3333, 0.0692], ["N", 0.8333, 0.6667, 0.0692], ["N", 0.8333, 0.1667, 0.0692], ["Ga", 0.0, 0.5, 0.111], ["Ga", 0.1667, 0.8333, 0.111], ["Ga", 0.0, 0.0, 0.111], ["Ga", 0.1667, 0.3333, 0.111], ["Ga", 0.3333, 0.6667, 0.111], ["Ga", 0.3333, 0.1667, 0.111], ["Ga", 0.5, 0.5, 0.111], ["Ga", 0.6667, 0.8333, 0.111], ["Ga", 0.5, 0.0, 0.111], ["Ga", 0.6667, 0.3333, 0.111], ["Ga", 0.8333, 0.6667, 0.111], ["Ga", 0.8333, 0.1667, 0.111], ["N", 0.1667, 0.6667, 0.1247], ["N", 0.3333, 1.0, 0.1247], ["N", 0.1667, 0.1667, 0.1247], ["N", 0.3333, 0.5, 0.1247], ["N", 0.5, 0.8333, 0.1247], ["N", 0.5, 0.3333, 0.1247], ["N", 0.6667, 0.6667, 0.1247], ["N", 0.8333, 1.0, 0.1247], ["N", 0.6667, 0.1667, 0.1247], ["N", 0.8333, 0.5, 0.1247], ["N", 0.0, 0.8333, 0.1247], ["N", 1.0, 0.3333, 0.1247], ["Ga", 0.1667, 0.6667, 0.1665], ["Ga", 0.3333, 1.0, 0.1665], ["Ga", 0.1667, 0.1667, 0.1665], ["Ga", 0.3333, 0.5, 0.1665], ["Ga", 0.5, 0.8333, 0.1665], ["Ga", 0.5, 0.3333, 0.1665], ["Ga", 0.6667, 0.6667, 0.1665], ["Ga", 0.8333, 1.0, 0.1665], ["Ga", 0.6667, 0.1667, 0.1665], ["Ga", 0.8333, 0.5, 0.1665], ["Ga", 0.0, 0.8333, 0.1665], ["Ga", 1.0, 0.3333, 0.1665], ["N", 0.0, 0.5, 0.1801], ["N", 0.1667, 0.8333, 0.1801], ["N", 0.0, 0.0, 0.1801], ["N", 0.1667, 0.3333, 0.1801], ["N", 0.3333, 0.6667, 0.1801], ["N", 0.3333, 0.1667, 0.1801], ["N", 0.5, 0.5, 0.1801], ["N", 0.6667, 0.8333, 0.1801], ["N", 0.5, 0.0, 0.1801], ["N", 0.6667, 0.3333, 0.1801], ["N", 0.8333, 0.6667, 0.1801], ["N", 0.8333, 0.1667, 0.1801], ["Ga", 0.0, 0.5, 0.222], ["Ga", 0.1667, 0.8333, 0.222], ["Ga", 0.0, 0.0, 0.222], ["Ga", 0.1667, 0.3333, 0.222], ["Ga", 0.3333, 0.6667, 0.222], ["Ga", 0.3333, 0.1667, 0.222], ["Ga", 0.5, 0.5, 0.222], ["Ga", 0.6667, 0.8333, 0.222], ["Ga", 0.5, 0.0, 0.222], ["Ga", 0.6667, 0.3333, 0.222], ["Ga", 0.8333, 0.6667, 0.222], ["Ga", 0.8333, 0.1667, 0.222], ["N", 0.1667, 0.6667, 0.2356], ["N", 0.3333, 1.0, 0.2356], ["N", 0.1667, 0.1667, 0.2356], ["N", 0.3333, 0.5, 0.2356], ["N", 0.5, 0.8333, 0.2356], ["N", 0.5, 0.3333, 0.2356], ["N", 0.6667, 0.6667, 0.2356], ["N", 0.8333, 1.0, 0.2356], ["N", 0.6667, 0.1667, 0.2356], ["N", 0.8333, 0.5, 0.2356], ["N", 0.0, 0.8333, 0.2356], ["N", 1.0, 0.3333, 0.2356], ["H", 0.3333, 1.0, 0.2574], ["H", 0.1667, 0.1667, 0.2574], ["H", 0.3333, 0.5, 0.2574], ["H", 0.5, 0.8333, 0.2574], ["H", 0.6667, 0.6667, 0.2574], ["H", 0.6667, 0.1667, 0.2574], ["H", 0.8333, 0.5, 0.2574], ["H", 0.0, 0.8333, 0.2574], ["H", 1.0, 0.3333, 0.2574], ["O", 0.9634, 0.086, 0.8253], ["O", 0.9668, 0.8197, 0.6891], ["O", 0.7397, 0.583, 0.8038], ["O", 0.5053, 0.827, 0.6909], ["O", 0.0432, 0.3797, 0.6782], ["N", 0.8729, 0.2111, 0.639], ["Ga", 0.9151, 0.4579, 0.78], ["B", 0.8375, 0.389, 0.7239], ["Ga", 0.0425, 0.0463, 0.7626], ["O", 0.7088, 0.5595, 0.9024], ["O", 0.7073, 0.0584, 0.7862], ["O", 0.428, 0.8438, 0.7927], ["N", 0.3498, 0.6629, 0.6427], ["Ga", 0.0614, 0.5948, 0.8645], ["N", 0.7205, 0.074, 0.8516], ["Ga", 0.3473, 0.0154, 0.9477], ["O", 0.1361, 0.3235, 0.6374], ["Ga", 0.5348, 0.4517, 0.8808], ["O", 0.9866, 0.0689, 0.9047], ["B", 0.1334, 0.5753, 0.9525], ["O", 0.819, 0.2556, 0.7255], ["N", 0.9249, 0.6352, 0.8546], ["B", 0.3771, 0.3906, 0.7098], ["O", 0.6837, 0.8755, 0.6376], ["O", 0.975, 0.9889, 0.9615], ["Ga", 0.4276, 0.9095, 0.722], ["N", 0.4955, 0.5554, 0.8548], ["O", 0.8425, 0.6744, 0.9605], ["Ga", 0.7887, 0.4917, 0.8334], ["O", 0.2684, 0.6469, 0.9623], ["Ga", 0.3315, 0.1056, 0.7314], ["O", 0.9168, 0.2518, 0.9146], ["N", 0.648, 0.4863, 0.6853], ["O", 0.3299, 0.7297, 0.7395], ["Ga", 0.1138, 0.823, 0.7856], ["N", 0.7004, 0.8005, 0.8141], ["B", 0.0179, 0.3481, 0.6479], ["O", 0.6092, 0.7434, 0.7624], ["B", 0.0505, 0.4926, 0.6968], ["O", 0.7819, 0.6654, 0.7403], ["Ga", 0.7948, 0.4947, 0.6652], ["N", 0.3081, 0.9653, 0.7003], ["Ga", 0.1475, 0.1846, 0.8218], ["Ga", 0.4818, 0.2784, 0.8207], ["Ga", 0.1937, 0.9078, 0.8914], ["O", 0.1806, 0.1949, 0.7825], ["Ga", 0.7632, 0.0963, 0.7486], ["O", 0.4801, 0.4859, 0.6386], ["O", 0.1028, 0.9999, 0.7284], ["Ga", 0.3253, 0.7941, 0.8286], ["Ga", 0.9987, 0.2482, 0.7124], ["Ga", 0.5125, 0.3517, 0.6584], ["N", 0.5042, 0.0089, 0.6418], ["Ga", 0.3382, 0.3571, 0.7684], ["N", 0.0012, 0.9945, 0.6379], ["N", 0.0132, 0.1262, 0.685], ["N", 0.2561, 0.9108, 0.8166], ["Ga", 0.8654, 0.6981, 0.885], ["O", 0.7314, 0.838, 0.7013], ["Ga", 0.617, 0.4463, 0.9362], ["B", 0.6494, 0.9153, 0.7007], ["Ga", 0.7136, 0.1758, 0.8158], ["O", 0.0097, 0.5048, 0.9651], ["N", 0.3637, 0.0263, 0.9086], ["B", 0.4942, 0.0818, 0.8949], ["O", 0.2755, 0.5184, 0.8924], ["O", 0.1496, 0.9608, 0.858], ["B", 0.5663, 0.9892, 0.8563], ["O", 0.0505, 0.4005, 0.7832], ["Ga", 0.6614, 0.6344, 0.7062], ["Ga", 0.8194, 0.2235, 0.8806], ["Ga", 0.1784, 0.6637, 0.6519], ["N", 0.8436, 0.3695, 0.8155], ["Ga", 0.3866, 0.5357, 0.6663], ["B", 0.5246, 0.8769, 0.9475], ["Ga", 0.7759, 0.7407, 0.78], ["O", 0.3221, 0.5162, 0.7653], ["N", 0.6715, 0.3254, 0.6434], ["N", 0.157, 0.3071, 0.952], ["B", 0.9537, 0.9433, 0.8955], ["O", 0.2168, 0.7518, 0.881], ["O", 0.2947, 0.1476, 0.8296], ["Ga", 0.9343, 0.9641, 0.7082], ["Ga", 0.0037, 0.8334, 0.6508], ["Ga", 0.1767, 0.5588, 0.7591], ["Ga", 0.3145, 0.5147, 0.8539], ["Ga", 0.4109, 0.0044, 0.7834], ["Ga", 0.3084, 0.6927, 0.9081], ["O", 0.4944, 0.0544, 0.8657], ["Ga", 0.9793, 0.1461, 0.9408], ["O", 0.6705, 0.3296, 0.9587], ["O", 0.8514, 0.8694, 0.8742], ["N", 0.925, 0.0879, 0.7407], ["O", 0.0335, 0.4828, 0.6357], ["O", 0.8193, 0.1458, 0.9617], ["Ga", 0.1159, 0.844, 0.712], ["O", 0.7246, 0.0406, 0.6821], ["Ga", 0.5893, 0.595, 0.821], ["N", 0.9911, 0.395, 0.8673], ["O", 0.496, 0.4714, 0.9613], ["O", 0.8728, 0.6501, 0.6386], ["N", 0.3349, 0.1723, 0.6455], ["Ga", 0.5995, 0.8584, 0.7914], ["O", 0.5393, 0.16, 0.806], ["O", 0.1246, 0.5759, 0.9225], ["B", 0.8758, 0.6142, 0.7398], ["O", 0.8921, 0.4571, 0.6969], ["O", 0.3107, 0.3487, 0.6829], ["Ga", 0.5115, 0.8446, 0.6519], ["N", 0.1765, 0.8322, 0.6409], ["O", 0.4934, 0.8549, 0.8478], ["O", 0.0864, 0.4514, 0.7243], ["N", 0.8274, 0.4669, 0.7466], ["Ga", 0.8077, 0.9464, 0.8418], ["O", 0.6208, 0.9519, 0.7289], ["O", 0.4607, 0.4074, 0.7993], ["O", 0.2475, 0.9676, 0.7632], ["O", 0.4852, 0.0754, 0.7458], ["Ga", 0.4475, 0.6545, 0.74], ["O", 0.6083, 0.3779, 0.8492], ["Ga", 0.1631, 0.1784, 0.6587], ["Ga", 0.6888, 0.1629, 0.6539], ["O", 0.4716, 0.828, 0.9206], ["O", 0.1684, 0.8656, 0.961], ["Ga", 0.9905, 0.8365, 0.9476], ["O", 0.6353, 0.1591, 0.906], ["N", 0.4555, 0.3394, 0.9119], ["N", 0.4546, 0.5511, 0.7082], ["O", 0.0845, 0.6422, 0.7839], ["O", 0.9709, 0.8706, 0.782], ["Ga", 0.0865, 0.4037, 0.9047], ["Ga", 0.3351, 0.0012, 0.6586], ["B", 0.2353, 0.001, 0.8357], ["N", 0.0076, 0.8513, 0.9073], ["N", 0.366, 0.2974, 0.7322], ["N", 0.5077, 0.9972, 0.9598], ["O", 0.1864, 0.3569, 0.8336], ["Ga", 0.8653, 0.0421, 0.6554], ["O", 0.3359, 0.1657, 0.9623], ["O", 0.6029, 0.8321, 0.961], ["Ga", 0.6765, 0.1698, 0.9458], ["Ga", 0.3301, 0.3167, 0.941], ["Ga", 0.0399, 0.3947, 0.8251], ["O", 0.0147, 0.7014, 0.7364], ["O", 0.2141, 0.6027, 0.8364], ["O", 0.132, 0.6333, 0.689]]}, "definitions": "The barrier for holes is the channel's valence edge less the insulator's, and that for electrons is the insulator's conduction edge less the channel's. By our own rule, the glass's valence edge passes over one filled level for every 20 anions, which in oxides usually puts it 0.2 to 0.7 eV under the highest, and with nitrogen can put it further. Its conduction edge passes over up to as many empty levels that are spread over fewer than ten atoms.", "run_times": ["r²SCAN and HSE06 on the channel's crystal (4 atoms): 11 s on 16 vCPUs (Intel Xeon).", "melt, quench and vibrations of the glass with PET-MAD, 6 runs (129 atoms): 1,015 to 3,380 s each on 4 vCPUs (AMD EPYC, Intel Xeon).", "r²SCAN relaxation of the glass in the DFT code, 6 runs (129 atoms): 356 to 575 s each on 16 vCPUs (Intel Xeon).", "levels of the glass in the DFT code, once with HSE06 and twice with dielectric-dependent PBE0, 6 runs (129 atoms): 550 to 1,030 s each on 16 vCPUs (Intel Xeon).", "melt and quench of the insulator on the channel with PET-MAD, 10 runs (314 atoms): 778 to 2,896 s each on 16 vCPUs (AMD EPYC, Intel Xeon).", "r²SCAN relaxation of the stack in the DFT code, 10 runs (404 atoms): 396 to 1,041 s each on 16 vCPUs (Intel Xeon)."]}